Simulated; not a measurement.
{"formula": "CmSF", "space_group": "P4/nmm", "property": "electric field gradients and quadrupole couplings", "method": {"name": "r²SCAN", "program": "dft", "known_error": "In our tests on 74 crystals, none a known magnet or with a U, 83 quadrupole couplings lay typically 10% from the measured ones, but small ones can be far off, and in four salts with nearly degenerate d orbitals Fe's Mössbauer splittings were mostly 1.6 to 3 times too large."}, "notes": ["The gradients are for atoms at rest. Vzz is the tensor's principal value of largest size. A coupling is the size of eQVzz/h, for the isotope's tabulated quadrupole moment Q (Stone, IAEA, INDC(NDS)-0833, 2021).", "Spin–orbit coupling is left out, which can move the gradients at and beside Cm. In our tests it moved some heavy elements' by next to nothing, and Bi's in Bi₂Se₃ by over half.", "The gradients are those of the magnetic state, whose order, uneven filling of the orbitals or slight distortion can give a site a gradient or an asymmetry that the structure's symmetry forbids. Where it makes a site's atoms differ, the largest is given. An NQR line leaves out the hyperfine field of that order, which would split it.", "The remaining notes are on the crystal's structure and ground state.", "Nearly all the compounds of Cm from which the hull is built are copies of like elements' compounds, so a missing competing phase is likelier than usual.", "The gap in r²SCAN is typically 20 to 30% too narrow, by our tests.", "r²SCAN can choose the wrong magnetic order, or give one to a crystal that really has none."], "values": {"sites": {"Cm": {"Vzz_1e21_V_per_m2": null}, "S": {"Vzz_1e21_V_per_m2": -2.55, "asymmetry": 0.0, "Vzz_axis": "along c (towards a neighbouring Cm)", "isotope": "33S", "quadrupole_coupling_size_MHz": 4.28, "highest_NQR_line_MHz": 2.14}, "F": {"Vzz_1e21_V_per_m2": 1.54, "asymmetry": 0.0}}}, "structure": {"origin_choice": 2, "cell": {"a": 3.9, "c": 6.93}, "sites": [["Cm", "2c", 0.25, 0.25, 0.232], ["S", "2c", 0.25, 0.25, 0.6475], ["F", "2a", 0.75, 0.25, 0]], "relaxed_in": "r²SCAN", "starting_structure": "a guess, made by putting other elements into another crystal's structure, with its cell estimated from like compounds, by learned potentials and a fit to DFT's volumes"}, "ground_state": {"method": "r²SCAN", "program": "dft", "energy_above_hull_meV_per_atom": 0, "magnetic_order": "antiferromagnetic"}, "notes_on_the_results": {"notes": ["In 10²¹ V/m², Vzz comes out as +5.65 (asymmetry 0.00) at Cm. That isn't given as a value, since the f shell may be partly filled, and this calculation can't be relied on for which of its orbitals are filled.", "By Löwdin's projections, S's p orbital along the axis of Vzz holds 1.61 electrons, and the two across it 1.55 each on average. These counts move charge from anions to cations, so they compare only between sites with like neighbours, and to about 0.03 electron. In our tests an imbalance of under 0.2 electron followed the gradient poorly."]}, "run_times": {"this_property": ["r²SCAN single point with electric field gradients (12 atoms, 192 k-points, spin-polarised): 78 s on 4 vCPUs (Intel Xeon).", "r²SCAN single point (12 atoms, 192 k-points, spin-polarised): 1.8 min on 4 vCPUs (Intel Xeon).", "Together these used 12 vCPU-minutes."]}}